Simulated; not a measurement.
{"formula": "AlP", "space_group": "F-43m", "property": "a dopant's or impurity's charge states, levels and formation energy", "of": {"defect": "Ga on Al's site"}, "series": ["Guests on Al's site in AlP (F-43m)", "Ga on Al's site in different crystals"], "results": {"r²SCAN": {"method": {"name": "r²SCAN supercell at one k-point, searched from several starting structures in PBEsol, corrected for its size, and set against HSE06's band edges, with the energies of the states that are stable or nearly so from a larger supercell of 128 atoms", "program": "VASP 6.6.1 for the supercells and the alignment of the band edges, and our DFT code for the host's permittivities, gap in HSE06 and competing phases, with our own scripts for the search, the relaxations and the size correction", "known_error": "As it's run here, against 16 measured levels of s and p elements on a site (12 in Si or Ge), this method was 0.09 eV off on average, or 7% of the gap (34% at worst), where guessing mid-gap is 31% off. That passed our mark. It gave no value for 2 more. The tests of the method as it's run here weren't blind: the calculation, and our rules for which values count, were refined after results on those cases had been seen, though nothing was fitted to them. Formation energies were checked only for 8 interstitial 3d metals in Si, and were 0.43 eV (16%) from measured ones on average, and mostly too low.", "formation_energies": "They are VASP's, all lowered by 0.01 eV, which is our DFT code's difference from it on single points at a charge of 0, each with its own elements. That is because VASP's PAW files here are lighter."}, "values": {"host_band_gap_in_HSE06_eV": 2.28, "stable_charges": [0], "transition_levels": [], "formation_energy_with_fermi_level_at_valence_band_top_eV": {"0": 0.02}, "formation_energy_with_fermi_level_in_mid_gap_eV": 0.02, "growth_for_these_energies": {"favours_the_defect": "most", "chemical_potentials_from_elements_at_0_K_eV": {"Ga": -1.05, "Al": -1.49}, "in_equilibrium_with": ["solid GaP from the Materials Project"]}}, "bader_charges": {"method": "Bader's partition of r²SCAN's density in our DFT code, on VASP's structures and spins, in units of e. They are usually much smaller than formal charges.", "by_the_cell's_charge": {"0": {"guest": 0.93, "atom_that_it_replaces": 2.21, "nearest_neighbours": [{"element": "P", "count": 4, "mean_charge": -1.89, "in_the_perfect_crystal": -2.21}]}}}, "second_code": {"method": "Our DFT code repeated the stable states in r²SCAN as single points on VASP's structures and spins, with its own PAW files and its own energies of the elements. It then searched each for a lower electronic state, with the spin free and the atoms held. The structures, the band edges, any change in a larger supercell and any hydrogen-like estimate are taken from the first calculation, so those aren't checked.", "formation_energy_from_the_elements_in_mid_gap": {"VASP_eV": 0.47, "dft_eV": 0.47, "difference_as_percent": -1.3}, "search_by_charge": {"0": "It found no state more than 0.05 eV lower."}}}, "HSE06": {"method": {"name": "HSE06 supercell at one k-point, with the atoms relaxed from where r²SCAN left them after a search in PBEsol, and corrected for its size, with r²SCAN's changes of energy in a larger supercell of 128 atoms", "program": "Our DFT code, after the semilocal runs in VASP 6.6.1, with our own scripts for the search, the relaxations and the size correction", "known_error": "As it's run here, against 18 measured levels of s and p elements on a site (13 in Si or Ge), this method was 0.08 eV off on average, or 9% of the gap (36% at worst), and mostly too high, where guessing mid-gap is 32% off. That passed our mark. The tests of the method as it's run here weren't blind: the calculation, and our rules for which values count, were refined after results on those cases had been seen, though nothing was fitted to them."}, "values": {"host_band_gap_eV": 2.28, "stable_charges": [0], "transition_levels": []}}, "DD-RSH-CAM": {"method": {"name": "DD-RSH-CAM supercell at one k-point, with the atoms relaxed from where r²SCAN left them after a search in PBEsol, and corrected for its size, with r²SCAN's changes of energy in a larger supercell of 128 atoms", "program": "Our DFT code, after the semilocal runs in VASP 6.6.1, with our own scripts for the search, the relaxations and the size correction", "known_error": "As it's run here, against 16 measured levels of s and p elements on a site (13 in Si or Ge), this method was 0.10 eV off on average, or 10% of the gap (42% at worst), and mostly too high, where guessing mid-gap is 31% off. That passed our mark. It gave no value for 2 more. The tests of the method as it's run here weren't blind: the calculation, and our rules for which values count, were refined after results on those cases had been seen, though nothing was fitted to them."}, "values": {"host_band_gap_eV": 2.49, "stable_charges": [0], "transition_levels": []}}}, "agreement": "The functionals r²SCAN, HSE06 and DD-RSH-CAM agree that this defect stays neutral, with no donor or acceptor level. These results aren't independent: the hybrids start from r²SCAN's structures and spins, or from each other's, and try no other charge, and r²SCAN takes HSE06's band edges.", "formation_energy_from_the_elements_in_mid_gap": {"about": "The guest comes from its element at 0 K, and any atom that it replaces returns to its own, so no compound limits their chemical potentials. The Fermi level is in the middle of HSE06's gap, and each method has its own lowest charge there. The elements have r²SCAN's structures and magnetic orders in each method, but for weak moments and moves worth under 0.05 eV, and any change that r²SCAN found in a larger supercell is added in each. Unless it's noted otherwise, the r²SCAN and rev-vdW-DF2 values are VASP's, shifted by our DFT code's difference from it on single points in r²SCAN. The HSE06 value comes from the same code and supercells as its levels, with no dispersion forces. The rev-vdW-DF2 value comes from single points in VASP on r²SCAN's structures and spins, at each charge within 0.5 eV of the lowest in r²SCAN. HSE06's and rev-vdW-DF2's formation energies haven't been checked against measurements.", "r²SCAN": {"program": "VASP, shifted towards our DFT code", "charge": 0, "energy_eV": 0.47}, "HSE06": {"program": "our DFT code", "charge": 0, "energy_eV": 0.45, "by_charge_with_fermi_level_at_valence_band_top_eV": {"0": 0.45}}, "rev-vdW-DF2": {"program": "VASP, shifted towards our DFT code", "charge": 0, "energy_eV": 0.52}, "agreement": {"on_the_sign": "they agree", "spread_eV": 0.07, "spread_as_percent_of_the_mean_size": 15}}, "explaining_quantities": {"about": "These are for the first supercell, and the charges that came out stable, except those whose energy is only an estimate. Each functional relaxes from the last one's structure, and stops once it's predicted to gain under 8 meV more (16 in r²SCAN, after its first step), so distances may be a few hundredths of an Å off its own minimum, or still the last one's. One k-point can split bonds that should be equal, by as much as 6% for a soft centre in a narrow gap, and so a splitting of that size doesn't show a real distortion. A guest's move off its site may be false too. Orbitals are Kohn–Sham ones at the supercell's one k-point, which misses the band edges, and count from that functional's own valence-band top with no correction for the cell's charge, so they aren't transition levels. The nearest atoms needn't all be bonded.", "host_band_edges_on_r²SCAN's_structure_with_the_mean_potentials_aligned": {"r²SCAN": {"valence_band_top_eV": 0.0, "conduction_band_bottom_eV": 1.93}, "HSE06": {"valence_band_top_eV": -0.3, "conduction_band_bottom_eV": 1.98}}, "host_static_permittivity_in_r²SCAN_principal_values": [9.5, 9.5, 9.5], "r²SCAN": {"moments_and_shares": "within VASP's atomic spheres", "nearest_atoms_of_the_replaced_atom_Å": {"P": [2.37, 2.37, 2.37, 2.37]}, "by_charge": {"0": {"no_atom_moved_in_this_functional": true, "nearest_atoms_Å": {"P": [2.38, 2.38, 2.38, 2.38]}, "guest_off_its_site_Å": 0.01, "largest_move_of_a_host_atom_Å": 0.02, "the_cell's_moment_μB": 0, "highest_filled_orbital": {"eV": -0.05, "percent_on_the_guest": 2}, "lowest_empty_orbital": {"eV": 2.52, "percent_on_the_guest": 8}}}}, "HSE06": {"moments_and_shares": "Hirshfeld's and Voronoi's, in our DFT code", "nearest_atoms_of_the_replaced_atom_Å": {"P": [2.37, 2.37, 2.37, 2.37]}, "by_charge": {"0": {"no_atom_moved_in_this_functional": true, "nearest_atoms_Å": {"P": [2.38, 2.38, 2.38, 2.38]}, "guest_off_its_site_Å": 0.01, "largest_move_of_a_host_atom_Å": 0.02, "the_cell's_moment_μB": 0, "highest_filled_orbital": {"eV": -0.09, "percent_on_the_guest": 1}, "lowest_empty_orbital": {"eV": 2.9, "percent_on_the_guest": 2}}}}, "DD-RSH-CAM": {"moments_and_shares": "Hirshfeld's and Voronoi's, in our DFT code", "nearest_atoms_of_the_replaced_atom_Å": {"P": [2.37, 2.37, 2.37, 2.37]}, "by_charge": {"0": {"no_atom_moved_in_this_functional": true, "nearest_atoms_Å": {"P": [2.38, 2.38, 2.38, 2.38]}, "guest_off_its_site_Å": 0.01, "largest_move_of_a_host_atom_Å": 0.02, "the_cell's_moment_μB": 0, "highest_filled_orbital": {"eV": -0.1, "percent_on_the_guest": 1}, "lowest_empty_orbital": {"eV": 3.1, "percent_on_the_guest": 2}}}}}, "structure": {"host": {"relaxed_in": "r²SCAN", "relaxed_by": "our DFT code", "cell": {"a": 5.478}, "sites": [["Al", "4a", 0, 0, 0], ["P", "4c", 0.25, 0.25, 0.25]], "starting_structure": "a measured one from the Crystallography Open Database"}, "defect_in_r²SCAN": {"supercell_vectors_Å": [[-8.218, 0.0, 8.218], [0.0, 8.218, 8.218], [-8.218, 8.218, 0.0]], "the_16_nearest_atoms_from_the_guest_by_charge_Å": {"0": [["P", -1.37, 1.37, -1.38], ["P", -1.36, -1.38, 1.37], ["P", 1.37, -1.38, -1.37], ["P", 1.38, 1.36, 1.38], ["Al", -2.74, 2.73, 0.0], ["Al", 0.01, 2.73, 2.74], ["Al", 0.01, 2.73, -2.74], ["Al", -2.73, -0.01, 2.74], ["Al", -2.74, -0.02, -2.74], ["Al", 2.75, 2.73, 0.0], ["Al", 2.74, -0.01, -2.74], ["Al", -2.73, -2.75, 0.0], ["Al", 0.01, -2.75, -2.74], ["Al", 2.75, -0.02, 2.74], ["Al", 0.01, -2.75, 2.74], ["Al", 2.74, -2.75, 0.0]]}}}, "notes": {"on all the methods": ["Charges from +2 to −2 were calculated, in a supercell of 54 atoms whose images lie 11.6 Å apart. There, at one mean-value k-point, away from Γ, VASP relaxed 20 defect structures with PBEsol, and then, with r²SCAN, the best at each charge that the defect held. A relaxation stops, often at its first step in the second functional, once it is predicted to gain under 4 meV more in the first or 8 meV in the second (16 after its first step), and that gain is counted. One that runs out of steps may have up to 50 meV left. The size correction (after Kumagai and Oba) uses a static permittivity of 9.5. Of the structures in PBEsol, 4 began from random distortions, at a charge of 0. Where PBEsol left other forms near the best there, the lowest few were relaxed in r²SCAN too. That stage found no clearly lower state that is counted.", "At a charge of 0, it has 4 P at 2.38 Å, where Al had 4 P at 2.37 Å.", "An electron that might trap itself beside it wasn't sought.", "Only the nearest neighbours are listed, so longer bonds may be left out.", "Every value leaves out spin–orbit coupling, which in r²SCAN narrows the host's gap by 0.02 eV (1%).", "The host was relaxed with its symmetry kept. On a coarser k-mesh that both codes took, VASP's gap with the supercell's PAW files differs from our DFT code's in HSE06 by +0.004 eV (+0.2%), and in DD-RSH-CAM by +0.014 eV (+0.6%).", "DD-RSH-CAM's share of exact exchange comes from the electronic permittivity in r²SCAN, and wasn't made self-consistent. Fitted to the screening in the random-phase approximation on r²SCAN's bands, its inverse range is 1.23 Å⁻¹.", "The search can still miss a lower structure. In 91 settled defects of a random sample, twelve further random starting structures at each charge that they held lowered the least energy at some Fermi level by over 0.1 eV in 11, in r²SCAN's first supercell. The median of those falls was 0.4 eV (17% of the gap), and the largest 1.9 eV. Counting unstable charges too, 27 of 424 states fell by over 0.1 eV. This record's values include no such further random structures.", "To scale any error here, 0.1 eV is 4.4% of this crystal's gap in HSE06. The tests and other runs of ours that the methods' notes cite mostly used earlier builds of the programs."], "on r²SCAN": ["Aligned by the mean electrostatic potential, HSE06's valence-band top lies 0.30 eV below r²SCAN's, and its conduction-band bottom 0.05 eV above r²SCAN's, whose gap is 1.93 eV with the supercell's settings. Unless it is said below, a deep level stays put while those edges move, so its depth changes by that edge's shift.", "With r²SCAN, VASP also relaxed the states that are stable or nearly so in a larger supercell, of 128 atoms whose images lie 15.5 Å apart, and corrected them likewise. That changed their energies by 0.00 eV at 0. The results include those changes, while the structures are the first cell's. Any other charge takes the change of the nearest one that was repeated. Counting from the valence-band top, the first cell alone gave no level in the gap.", "The defect is neutral at every Fermi level, with no level in the gap.", "With the Fermi level at the valence-band top, the formation energy is 1.41 eV at a charge of +2. By these runs that charge is never stable, and in a larger cell the defect may not keep it.", "The chemical potentials rest on energies at 0 K in r²SCAN, by our DFT code, of the elements, the host and any competing phases, each relaxed within its symmetry and searched for lower magnetic states in small cells. Those phases were picked from lists of known and predicted crystals by earlier calculations and learned potentials' estimates, so one may have been missed. Unmeasured cells that seem to be only the host with a little of the guest weren't counted.", "The formation energy depends only on the difference between the two chemical potentials, and other pairs may give the same."], "on HSE06": ["Our DFT code then relaxed the perfect cell and two of the defect's structures in HSE06, on the same lattice. The perfect cell's atoms hardly moved. The valence-band top is the perfect cell's highest level, moved by HSE06's step from its k-point to the true top, and the gap of 2.3 eV is HSE06's by our DFT code.", "At each structure's end our DFT code searched for a lower electronic state, with the net spin free. The atoms were held in that search, so it can miss a state that is lower only once they have moved. For the states that count it found none more than 0.03 eV lower.", "With r²SCAN, VASP also relaxed the states that are stable or nearly so in a larger supercell, of 128 atoms whose images lie 15.5 Å apart, and corrected them likewise. That changed their energies by 0.00 eV at 0. HSE06 wasn't run in that cell, and its energies at those charges are given the same changes. Any other charge takes the change of the nearest one that was repeated.", "The defect is neutral at every Fermi level, with no level found in the gap. No positive state was found to be stable in the gap. No negative state was found to be stable in the gap.", "Counting from the valence-band top, the study from r²SCAN's energies, in the same gap, has no level in the gap.", "The defect's own relaxation in HSE06 gained 0.01 eV at +2 and 0.00 eV at 0."], "on DD-RSH-CAM": ["Our DFT code then relaxed the perfect cell and two of the defect's structures in DD-RSH-CAM, on the same lattice. The perfect cell's atoms hardly moved. The valence-band top is the perfect cell's highest level, moved by DD-RSH-CAM's step from its k-point to the true top, and the gap of 2.5 eV is DD-RSH-CAM's by our DFT code. DD-RSH-CAM's share of exact exchange falls from 100% at short range to 14% at long range, which is the inverse of the crystal's electronic permittivity, and is half way between at 0.4 Å.", "At each structure's end our DFT code searched for a lower electronic state, with the net spin free. The atoms were held in that search, so it can miss a state that is lower only once they have moved. For the states that count it found none more than 0.03 eV lower.", "With r²SCAN, VASP also relaxed the states that are stable or nearly so in a larger supercell, of 128 atoms whose images lie 15.5 Å apart, and corrected them likewise. That changed their energies by 0.00 eV at 0. DD-RSH-CAM wasn't run in that cell, and its energies at those charges are given the same changes. Any other charge takes the change of the nearest one that was repeated.", "The defect is neutral at every Fermi level, with no level found in the gap. No positive state was found to be stable in the gap. No negative state was found to be stable in the gap.", "Counting from the valence-band top, the study from r²SCAN's energies, in HSE06's gap of 2.3 eV, has no level in the gap.", "The defect's own relaxation in DD-RSH-CAM gained 0.01 eV at +2 and 0.00 eV at 0."]}, "run_times": ["HSE06 single point, with a search for lower states, in our DFT code (54 atoms): 66 s on 8 vCPUs (AMD EPYC).", "HSE06 relaxation, with a search for lower states, in our DFT code, 3 runs (54 atoms): 26 to 251 s each on 8 vCPUs (AMD EPYC, Intel Xeon).", "HSE06 band edges of the host in our DFT code (2 atoms): 4 s on 16 vCPUs (AMD EPYC).", "DD-RSH-CAM single point, with a search for lower states, in our DFT code (54 atoms): 87 s on 8 vCPUs (AMD EPYC).", "DD-RSH-CAM relaxation, with a search for lower states, in our DFT code, 3 runs (54 atoms): 34 to 293 s each on 8 vCPUs (AMD EPYC, Intel Xeon).", "DD-RSH-CAM band edges of the host in our DFT code (2 atoms): 5 s on 16 vCPUs (AMD EPYC).", "HSE06 single point of a reference in our DFT code, 2 runs (1 to 4 atoms): 11 to 23 s each on 8 vCPUs (AMD EPYC).", "r²SCAN single point, with a search for lower states, in our DFT code, 2 runs (54 atoms): 27 to 62 s each on 8 vCPUs (AMD EPYC, Intel Xeon).", "r²SCAN single point of a reference in our DFT code, 2 runs (1 to 4 atoms): 6 to 7 s each on 8 vCPUs (AMD EPYC, Intel Xeon)."]}